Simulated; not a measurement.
{"formula": "Ba3V2O8", "space_group": "R-3m", "property": "barrier to an ion's migration", "of": {"ion": "Ba", "charge": 2, "mechanism": "interstitial", "path": "the easiest"}, "method": {"name": "a search for hops in the learned potential PET-MAD, which gave no path to be calculated in r²SCAN", "program": "UPET 0.3.1 and ASE 3.30", "known_error": "For insulators' own interstitials we have compared only four barriers with measurements, and plain r²SCAN was 0.2 to 0.4 eV too low for F in three fluorites, and 0.06 for Ag in AgBr."}, "notes": ["Within one search, any second potential only recalculates the energies, with no atom moved, and its figures aren't given here.", "The remaining notes are on the crystal's structure and ground state.", "In our tests on thirteen oxides of pentavalent V, the gap in r²SCAN was from 13% narrower than the measured one to 30% wider, and more often wider."], "structure": {"cell": {"a": 5.79, "c": 21.345}, "sites": [["Ba", "3a", 0, 0, 0], ["Ba", "6c", 0, 0, 0.2051], ["V", "6c", 0, 0, 0.4072], ["O", "6c", 0, 0, 0.3277], ["O", "18h", 0.161, 0.839, 0.5657]], "relaxed_in": "r²SCAN", "starting_structure": "a measured one from the Crystallography Open Database"}, "values": {"barrier_eV": null}, "ground_state": {"method": "r²SCAN", "program": "dft", "energy_above_hull_meV_per_atom": 0, "magnetic_order": "none"}, "notes_on_the_results": {"notes": ["No barrier is given, since in the learned potential PET-MAD the atoms round the interstitial rearrange too far for it to be followed from site to site. That rests on structures that the potential relaxed and DFT didn't."]}, "run_times": {"this_property": ["The learned potential PET-MAD, relaxations and nudged elastic bands for an interstitial's hops, unfinished (53 atoms): 22 min on 16 vCPUs (Intel Xeon)."]}}